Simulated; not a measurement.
{"material": "Gd on AlP(110)", "family": "semiconductors under one contact", "design": {"semiconductor": "AlP", "face": "(110)", "contact": "Gd"}, "name": "Gd on AlP(110)", "semiconductor": "AlP", "semiconductor_face": "(110)", "contact": "Gd", "contact_structure": "hcp", "contact_space_group": "P6_3/mmc", "spin": "none, so any magnetic order is left out", "terminating_element": null, "segregated_element": null, "method": "Periodic cells of alternating semiconductor and contact, each with two interfaces and its own orientation of the contact, which takes the strain. The learned potential PET-MAD chose each cell's endings and arrangement. Our DFT code then relaxed all but the semiconductor's middle in r²SCAN (PAW, 480 eV). A barrier joins r²SCAN's Fermi level to the bulk's HSE06 band edges through the electrostatic potential in that middle, with spin–orbit coupling in the valence edge. It and the interface energy are means of the cell's two interfaces. The interface energy is against the bulk semiconductor and the strained contact, whose strain energy is the learned potential's, at the chemical potentials given, which are in the middle of any range that is left free, and against the pure element for any added atoms. That with no reservoir has each cell at the potentials that favour it least, of those that the two crystals allow. A relaxation has settled once its forces are under 0.12 eV/Å and the next step promises under 0.03 eV, or once they are under 0.35 eV/Å and two steps have gained under 0.03 eV.", "check_against_measurements": {"summary": "The calculated electron barriers were compared with 84 published values, for cleanly laid metals and a few silicides on 16 semiconductors, and their difference between two semiconductors under one contact was 0.42 eV off (root mean square), or 0.38 eV without two partly finished cases. Diamond, SiC, GaN and ZnO were then set aside, as their barriers had been 0.6 to 1.2 eV off in separate checks of changing the contact, and on the other eleven it was 0.30 eV off, against 0.58 eV for predicting none, with barriers that were 0.16 eV too low on average, and nearly 0.4 eV on ZnS, ZnTe and CdTe. The difference between two contacts on one III–V crystal was worse than predicting none, and so was that between two nitrides or other such compounds on Si or Ge. On Ge, counting a later comparison, six of the seven contacts that were calculated under 0.35 eV measure 0.49 to 0.60. The ordered alloys, InAs, GaSb, AlSb, AlP, BP, BAs, BeTe, CdSe, the polar faces of CdS, compound contacts on any of these but Si and Ge, hole barriers, interface energies and the effect of changing the face are unchecked.", "properties": {"electron barrier": {"bar": "missed, with an error in a change of 0.42 eV, against a bar of 0.40 and 1.50 for predicting no change, once two partly finished cases are counted", "least_change_taken_as_resolved": "0.45 eV"}}, "failed": {"a barrier's change between two contacts on one III–V crystal": "an error in a change of 0.22 eV, against a bar of 0.40 and 0.17 for predicting no change", "a barrier's change between two nitrides or other such compounds on Si or Ge": "an error in a change of 0.36 eV, against a bar of 0.40 and 0.26 for predicting no change"}}, "known_limit": "Where our DFT code holds a lanthanide's 4f shell in the core, it uses pslibrary's PAW files with an added f projector. That projector was set by agreement with VASP, so a repeat in VASP isn't wholly independent.", "notes": ["the 4f electrons of Gd are held in the core, as for a trivalent atom", "every interface is clean and at 0 K; the search lets the outer 3 to 4 Å of each crystal mix, which for a reactive metal can take up most or all of the contact, as that may be only 11 Å thick", "the search is short and can miss the lowest arrangement, and the barriers have no image lowering or band bending", "the k-mesh is shifted to leave out the zone's centre, so states at a band's very edge aren't sampled; a negative barrier means that the Fermi level lies in the band, and its size is rough", "VASP supplied the band edges' small steps from the k-mesh to the true extrema, and the spin–orbit shift", "the learned potential was given Y in place of Gd"], "caution": "Some of these results are doubtful; see the notes after them.", "electron_barrier_eV": 0.47, "hole_barrier_eV": 1.78, "hse06_band_gap_eV": 2.26, "interface_energy_J_per_m2": -2.22, "interface_energy_with_no_reservoir_J_per_m2": -1.54, "values_are": "means over the cells", "cells_without_a_result": 0, "barrier_standard_error_eV": 0.19, "barrier_standard_error_is": "from these cells' scatter", "chemical_potentials_against_the_elements_eV": {"Al": -0.75, "P": -0.75, "Gd": 0.0}, "cells": [{"contact_face": "(10-10)", "contact_strains_percent": [5.5, -3.6], "area_angstrom2": 42.3, "formula": "Al27Gd20P32", "electron_barrier_eV": 0.67, "hole_barrier_eV": 1.59, "interface_energy_J_per_m2": -2.38, "rough_electron_barriers_at_the_semiconductors_upper_and_lower_faces_from_the_field_in_its_middle_eV": [0.5, 0.84], "k_mesh": [4, 4, 1], "largest_force_eV_per_angstrom": 0.061, "relaxation_settled": true, "thickest_mixed_layer_angstrom": 2.1, "contact_atoms": 20, "contact_atoms_over_3.6_angstrom_from_the_semiconductors": 8, "structure_from_the_learned_potential": {"lattice_angstrom": [[3.869, 5.472, 0.0], [-3.869, 5.472, 0.0], [-1.967, -2.307, 43.276]], "species": ["Gd", "Gd", "P", "P", "Gd", "Gd", "P", "P", "Gd", "Gd", "P", "P", "Al", "Al", "P", "P", "Al", "Al", "Al", "Al", "P", "P", "Al", "P", "Al", "P", "Al", "P", "Al", "P", "Al", "P", "Al", "P", "Al", "P", "Al", "P", "Al", "P", "Al", "P", "Al", "P", "Al", "P", "Al", "P", "Al", "P", "P", "P", "Al", "Al", "Al", "Al", "P", "P", "P", "P", "Al", "Al", "Gd", "Gd", "Al", "P", "P", "Gd", "Gd", "Gd", "Gd", "Gd", "Gd", "Gd", "Gd", "Gd", "Gd", "Gd", "Gd"], "cartesian_positions_angstrom": [[-1.917, 4.732, -17.74], [1.952, 4.813, -17.74], [0.014, 10.238, -15.811], [0.014, 4.765, -15.811], [0.013, 7.507, -15.801], [0.019, 2.035, -15.8], [1.952, 7.473, -13.862], [-1.917, 7.473, -13.858], [1.949, 4.777, -13.803], [-1.921, 4.776, -13.803], [0.014, 4.169, -11.65], [0.014, 9.641, -11.65], [1.949, 8.174, -11.577], [-1.92, 8.176, -11.575], [1.944, 6.821, -9.665], [-1.926, 6.821, -9.664], [0.009, 5.455, -9.679], [0.009, 10.926, -9.679], [1.941, 8.216, -7.731], [-1.928, 8.217, -7.731], [0.007, 4.106, -7.738], [0.007, 9.578, -7.737], [-3.866, 5.473, -5.797], [-1.931, 6.838, -5.81], [0.003, 5.472, -5.798], [1.938, 6.838, -5.81], [1.935, 2.736, -3.869], [0.0, 9.576, -3.869], [1.935, 8.208, -3.869], [0.0, 4.104, -3.869], [-3.869, 5.472, -1.935], [-1.935, 6.84, -1.935], [0.0, 5.472, -1.935], [1.935, 6.84, -1.935], [1.935, 2.736, 0.0], [0.0, 9.576, 0.0], [-1.935, 2.736, 0.0], [0.0, 4.104, 0.0], [-3.869, 5.472, 1.935], [-1.935, 6.84, 1.935], [0.0, 5.472, 1.935], [1.935, 6.84, 1.935], [-1.935, 8.208, 3.869], [0.0, 9.576, 3.869], [-1.935, 2.736, 3.869], [0.0, 4.104, 3.869], [-3.874, 5.487, 5.789], [-1.923, 6.834, 5.809], [-0.004, 5.452, 5.799], [1.916, 6.834, 5.811], [-0.008, 4.032, 7.712], [-0.008, 9.625, 7.756], [-1.903, 8.199, 7.74], [1.887, 8.199, 7.742], [-0.011, 0.174, 9.599], [-0.01, 5.316, 9.666], [-1.843, 6.848, 9.709], [1.822, 6.848, 9.713], [-0.022, 9.874, 11.616], [-0.021, 3.901, 11.619], [-1.774, 8.252, 11.674], [1.731, 8.252, 11.677], [-0.024, 1.221, 13.285], [-0.025, 6.015, 13.4], [-0.02, 9.15, 13.957], [2.056, 5.229, 15.001], [-2.1, 5.229, 15.004], [1.842, 7.94, 15.983], [-1.878, 7.939, 15.984], [-0.019, 5.165, 17.012], [-0.021, 10.716, 17.14], [-0.022, 7.905, 19.162], [-0.022, 2.486, 19.177], [1.92, 5.199, 20.244], [-1.966, 5.2, 20.243], [-1.956, 7.936, 22.331], [1.912, 7.936, 22.331], [-0.024, 5.2, 23.405], [-0.024, 10.672, 23.438]]}, "structure_relaxed_in_r2scan": {"lattice_angstrom": [[3.869, 5.472, 0.0], [-3.869, 5.472, 0.0], [-1.949, -2.308, 43.434]], "species": ["Gd", "Gd", "P", "P", "Gd", "Gd", "P", "P", "Gd", "Gd", "P", "P", "Al", "Al", "P", "P", "Al", "Al", "Al", "Al", "P", "P", "Al", "P", "Al", "P", "Al", "P", "Al", "P", "Al", "P", "Al", "P", "Al", "P", "Al", "P", "Al", "P", "Al", "P", "Al", "P", "Al", "P", "Al", "P", "Al", "P", "P", "P", "Al", "Al", "Al", "Al", "P", "P", "P", "P", "Al", "Al", "Gd", "Gd", "Al", "P", "P", "Gd", "Gd", "Gd", "Gd", "Gd", "Gd", "Gd", "Gd", "Gd", "Gd", "Gd", "Gd"], "cartesian_positions_angstrom": [[-1.922, 4.758, -17.834], [1.947, 4.808, -17.832], [0.013, 10.245, -15.867], [0.012, 4.774, -15.867], [0.011, 7.518, -15.791], [0.015, 2.046, -15.79], [1.948, 7.487, -13.832], [-1.921, 7.486, -13.828], [1.946, 4.795, -13.803], [-1.923, 4.796, -13.802], [0.01, 4.152, -11.637], [0.011, 9.624, -11.637], [1.945, 8.178, -11.556], [-1.924, 8.178, -11.554], [1.945, 6.811, -9.653], [-1.924, 6.812, -9.652], [0.01, 5.447, -9.688], [0.011, 10.919, -9.688], [1.942, 8.208, -7.736], [-1.927, 8.209, -7.736], [0.007, 4.101, -7.736], [0.007, 9.573, -7.736], [-3.864, 5.47, -5.807], [-1.93, 6.838, -5.801], [0.005, 5.47, -5.807], [1.94, 6.838, -5.801], [1.935, 2.736, -3.869], [0.0, 9.576, -3.869], [1.935, 8.208, -3.869], [0.0, 4.104, -3.869], [-3.869, 5.472, -1.935], [-1.935, 6.84, -1.935], [0.0, 5.472, -1.935], [1.935, 6.84, -1.935], [1.935, 2.736, 0.0], [0.0, 9.576, 0.0], [-1.935, 2.736, 0.0], [0.0, 4.104, 0.0], [-3.869, 5.472, 1.935], [-1.935, 6.84, 1.935], [0.0, 5.472, 1.935], [1.935, 6.84, 1.935], [-1.935, 8.208, 3.869], [0.0, 9.576, 3.869], [-1.935, 2.736, 3.869], [0.0, 4.104, 3.869], [-3.873, 5.485, 5.797], [-1.924, 6.837, 5.801], [-0.004, 5.454, 5.802], [1.917, 6.837, 5.8], [-0.009, 4.038, 7.709], [-0.008, 9.624, 7.755], [-1.905, 8.198, 7.737], [1.888, 8.198, 7.737], [-0.013, 0.157, 9.619], [-0.014, 5.325, 9.666], [-1.856, 6.844, 9.68], [1.829, 6.843, 9.678], [-0.018, 9.825, 11.634], [-0.019, 3.895, 11.593], [-1.794, 8.243, 11.651], [1.756, 8.242, 11.65], [-0.02, 1.274, 13.323], [-0.022, 6.038, 13.378], [-0.022, 9.216, 14.032], [2.049, 5.214, 15.001], [-2.092, 5.214, 15.001], [1.845, 7.936, 16.018], [-1.887, 7.935, 16.019], [-0.021, 5.16, 17.046], [-0.022, 10.717, 17.167], [-0.022, 7.898, 19.174], [-0.022, 2.514, 19.184], [1.93, 5.207, 20.279], [-1.977, 5.207, 20.278], [-1.957, 7.938, 22.363], [1.916, 7.938, 22.363], [-0.026, 5.203, 23.447], [-0.026, 10.675, 23.487]]}}, {"contact_face": "(10-10)", "contact_strains_percent": [5.5, -3.6], "area_angstrom2": 63.5, "formula": "Al37Gd27P44", "electron_barrier_eV": 0.28, "hole_barrier_eV": 1.98, "interface_energy_J_per_m2": -2.07, "k_mesh": [4, 4, 1], "largest_force_eV_per_angstrom": 0.104, "relaxation_settled": true, "thickest_mixed_layer_angstrom": 4.2, "contact_atoms": 27, "contact_atoms_over_3.6_angstrom_from_the_semiconductors": 5, "structure_from_the_learned_potential": {"lattice_angstrom": [[3.869, 5.472, 0.0], [-7.738, 5.472, 0.0], [0.371, 0.301, 39.03]], "species": ["Gd", "Gd", "Gd", "P", "P", "Gd", "Gd", "P", "Gd", "Gd", "P", "P", "Gd", "Gd", "Al", "P", "P", "Al", "Al", "P", "P", "P", "Al", "Al", "Al", "Al", "Al", "Al", "P", "P", "P", "Al", "P", "Al", "P", "Al", "P", "Al", "P", "Al", "P", "Al", "P", "Al", "P", "Al", "P", "Al", "P", "Al", "P", "Al", "P", "Al", "P", "Al", "P", "Al", "P", "Al", "P", "Al", "P", "Al", "P", "Al", "P", "Al", "P", "Al", "P", "Al", "P", "P", "P", "Al", "P", "Al", "Al", "Al", "Al", "Al", "P", "P", "P", "Al", "Gd", "Gd", "Gd", "Gd", "P", "P", "P", "P", "Gd", "Gd", "Gd", "Gd", "Gd", "Gd", "Gd", "Gd", "Gd", "Gd", "Gd", "Gd", "Gd", "Gd"], "cartesian_positions_angstrom": [[-1.517, 6.712, -18.735], [-0.71, 3.217, -17.972], [-3.437, 10.661, -16.589], [-1.914, 8.333, -16.568], [1.688, 3.782, -16.302], [0.222, 6.214, -15.903], [-4.127, 7.208, -15.333], [-2.234, 4.903, -15.284], [-0.531, 2.789, -14.376], [-4.62, 3.815, -14.132], [0.902, 7.044, -13.435], [-3.254, 8.384, -13.123], [-1.786, 5.988, -12.656], [2.601, 4.924, -12.588], [-6.716, 7.173, -11.929], [-0.095, 3.943, -11.726], [-3.921, 4.401, -11.51], [-2.216, 2.727, -11.495], [-2.333, 9.021, -11.106], [1.997, 6.626, -9.756], [-1.882, 6.966, -9.773], [-5.782, 7.006, -9.711], [-0.022, 5.382, -9.729], [-3.624, 10.831, -9.651], [-3.868, 5.655, -9.557], [-1.942, 2.654, -7.783], [-5.816, 8.284, -7.739], [-1.894, 8.238, -7.716], [-0.063, 4.09, -7.764], [-3.824, 4.118, -7.747], [-3.842, 9.579, -7.669], [-3.858, 5.474, -5.787], [-1.924, 6.84, -5.814], [0.015, 0.019, -5.764], [-5.794, 6.856, -5.838], [-0.018, 5.461, -5.798], [-1.945, 1.347, -5.821], [-1.935, 8.208, -3.869], [-3.869, 4.104, -3.869], [1.935, 2.736, -3.869], [-3.869, 9.576, -3.869], [-1.935, 2.736, -3.869], [0.0, 4.104, -3.869], [-3.869, 5.472, -1.935], [-1.935, 6.84, -1.935], [0.0, 0.0, -1.935], [-5.804, 6.84, -1.935], [0.0, 5.472, -1.935], [-1.935, 1.368, -1.935], [-1.935, 8.208, 0.0], [-3.869, 4.104, 0.0], [1.935, 2.736, 0.0], [-3.869, 9.576, 0.0], [-1.935, 2.736, 0.0], [0.0, 4.104, 0.0], [-3.869, 5.472, 1.935], [-1.935, 6.84, 1.935], [0.0, 0.0, 1.935], [-5.804, 6.84, 1.935], [0.0, 5.472, 1.935], [-1.935, 1.368, 1.935], [-1.935, 8.208, 3.869], [-3.869, 4.104, 3.869], [1.935, 2.736, 3.869], [-3.869, 9.576, 3.869], [-1.935, 2.736, 3.869], [0.0, 4.104, 3.869], [-3.843, 5.488, 5.805], [-1.905, 6.854, 5.819], [-0.024, 0.045, 5.75], [-5.799, 6.839, 5.862], [-0.011, 5.435, 5.782], [-1.978, 1.361, 5.811], [-3.899, 9.579, 7.628], [-0.058, 3.99, 7.682], [-1.924, 8.33, 7.668], [-3.818, 4.183, 7.82], [-1.988, 2.62, 7.811], [-5.8, 8.158, 7.846], [-0.238, 5.595, 9.362], [-3.862, 10.617, 9.703], [-3.706, 5.593, 9.78], [-1.937, 7.25, 9.736], [1.886, 6.625, 9.74], [-5.748, 7.014, 10.028], [-1.626, 4.937, 11.448], [0.246, 8.127, 11.543], [1.362, 4.329, 11.567], [-7.157, 6.17, 12.339], [-3.336, 7.872, 12.261], [-1.133, 2.92, 12.79], [-5.215, 4.259, 13.23], [-0.588, 6.151, 13.323], [-4.751, 9.77, 13.889], [-2.729, 4.693, 14.52], [1.856, 6.657, 14.817], [0.492, 3.52, 14.846], [-1.456, 7.87, 15.468], [-5.847, 5.834, 15.462], [-3.4, 6.348, 17.882], [3.025, 3.922, 16.89], [-2.807, 3.007, 17.987], [-2.125, 9.805, 18.825], [0.382, 1.801, 17.952], [-0.085, 5.18, 17.735], [-4.88, 7.863, 20.443], [2.198, 5.772, 20.184], [-3.453, 4.674, 21.35]]}, "structure_relaxed_in_r2scan": {"lattice_angstrom": [[3.869, 5.472, 0.0], [-7.738, 5.472, 0.0], [0.494, 0.264, 39.066]], "species": ["Gd", "Gd", "Gd", "P", "P", "Gd", "Gd", "P", "Gd", "Gd", "P", "P", "Gd", "Gd", "Al", "P", "P", "Al", "Al", "P", "P", "P", "Al", "Al", "Al", "Al", "Al", "Al", "P", "P", "P", "Al", "P", "Al", "P", "Al", "P", "Al", "P", "Al", "P", "Al", "P", "Al", "P", "Al", "P", "Al", "P", "Al", "P", "Al", "P", "Al", "P", "Al", "P", "Al", "P", "Al", "P", "Al", "P", "Al", "P", "Al", "P", "Al", "P", "Al", "P", "Al", "P", "P", "P", "Al", "P", "Al", "Al", "Al", "Al", "Al", "P", "P", "P", "Al", "Gd", "Gd", "Gd", "Gd", "P", "P", "P", "P", "Gd", "Gd", "Gd", "Gd", "Gd", "Gd", "Gd", "Gd", "Gd", "Gd", "Gd", "Gd", "Gd", "Gd"], "cartesian_positions_angstrom": [[-1.493, 6.856, -18.853], [-0.765, 3.224, -17.976], [-3.41, 10.664, -16.708], [-1.884, 8.37, -16.573], [1.638, 3.745, -16.399], [0.137, 6.212, -15.973], [-4.114, 7.254, -15.32], [-2.259, 4.914, -15.198], [-0.554, 2.753, -14.386], [-4.578, 3.726, -14.108], [0.902, 6.932, -13.455], [-3.265, 8.321, -13.045], [-1.762, 5.923, -12.632], [2.467, 4.796, -12.396], [-6.6, 7.205, -12.097], [-0.144, 3.867, -11.643], [-3.937, 4.324, -11.454], [-2.223, 2.661, -11.542], [-2.31, 8.975, -11.071], [1.966, 6.63, -9.732], [-1.875, 6.959, -9.716], [-5.752, 7.032, -9.78], [-0.042, 5.362, -9.738], [-3.624, 10.899, -9.673], [-3.858, 5.656, -9.578], [-1.952, 2.65, -7.794], [-5.8, 8.283, -7.784], [-1.895, 8.245, -7.704], [-0.058, 4.076, -7.76], [-3.825, 4.133, -7.744], [-3.836, 9.604, -7.684], [-3.856, 5.479, -5.797], [-1.917, 6.844, -5.801], [0.02, 0.024, -5.78], [-5.787, 6.872, -5.843], [-0.009, 5.452, -5.816], [-1.944, 1.354, -5.814], [-1.935, 8.208, -3.869], [-3.869, 4.104, -3.869], [1.935, 2.736, -3.869], [-3.869, 9.576, -3.869], [-1.935, 2.736, -3.869], [0.0, 4.104, -3.869], [-3.869, 5.472, -1.935], [-1.935, 6.84, -1.935], [0.0, 0.0, -1.935], [-5.804, 6.84, -1.935], [0.0, 5.472, -1.935], [-1.935, 1.368, -1.935], [-1.935, 8.208, 0.0], [-3.869, 4.104, 0.0], [1.935, 2.736, 0.0], [-3.869, 9.576, 0.0], [-1.935, 2.736, 0.0], [0.0, 4.104, 0.0], [-3.869, 5.472, 1.935], [-1.935, 6.84, 1.935], [0.0, 0.0, 1.935], [-5.804, 6.84, 1.935], [0.0, 5.472, 1.935], [-1.935, 1.368, 1.935], [-1.935, 8.208, 3.869], [-3.869, 4.104, 3.869], [1.935, 2.736, 3.869], [-3.869, 9.576, 3.869], [-1.935, 2.736, 3.869], [0.0, 4.104, 3.869], [-3.858, 5.494, 5.814], [-1.919, 6.866, 5.827], [-0.03, 0.042, 5.765], [-5.812, 6.852, 5.848], [-0.024, 5.438, 5.799], [-1.987, 1.364, 5.8], [-3.918, 9.585, 7.64], [-0.088, 4.0, 7.696], [-1.938, 8.34, 7.703], [-3.847, 4.204, 7.806], [-2.03, 2.64, 7.796], [-5.821, 8.167, 7.849], [-0.296, 5.639, 9.363], [-3.893, 10.775, 9.646], [-3.754, 5.568, 9.813], [-2.009, 7.248, 9.768], [1.822, 6.653, 9.684], [-5.811, 6.968, 9.97], [-1.619, 4.903, 11.503], [0.197, 8.151, 11.562], [1.348, 4.147, 11.388], [-7.118, 6.035, 12.412], [-3.251, 7.761, 12.533], [-1.097, 2.847, 12.772], [-5.165, 4.289, 13.366], [-0.817, 6.303, 13.303], [-4.939, 9.687, 13.712], [-2.617, 4.607, 14.611], [1.707, 6.55, 14.697], [0.493, 3.357, 14.946], [-1.38, 7.862, 15.661], [-5.565, 5.95, 15.595], [-3.293, 6.286, 18.026], [3.203, 4.002, 16.692], [-2.668, 3.011, 17.948], [-2.095, 9.831, 18.873], [0.46, 1.787, 17.961], [0.106, 5.098, 17.849], [-4.811, 7.88, 20.368], [2.348, 5.775, 20.194], [-3.244, 4.734, 21.424]]}}], "notes_on_the_results": {"notes": ["in cells 1 and 2 the two interfaces together are rich in the semiconductor's anions, as the search could choose among a face's endings and add atoms; a real contact with fewer to draw on could have another barrier", "in all of its cells the two crystals have mixed, so the interface isn't abrupt: the barrier there is that of the mixed layer found, and not of the contact's own crystal and face, and the interface energy includes the heat of that reaction, as far as this thin cell and short search let it go", "the search could add or remove atoms at the chemical potentials given, as if from a reservoir, and the interface energy includes what that gained; had the two crystals been their only source, with pure elements left over, the same cells would give −1.54 J/m², or less if those elements reacted in turn", "in cell 2 the thin contact has sheared, changed its structure or lost its order, as most atoms in its middle have left its crystal's sites, and the interface energy includes what that gained"]}, "run_times": ["structure search with the learned potential PET-MAD, 3 runs (79 to 187 atoms): 270 to 810 s each on 16 vCPUs (AMD EPYC).", "r²SCAN relaxation in our DFT code, 2 runs (79 to 108 atoms): 111 to 314 s each on 16 vCPUs (AMD EPYC).", "r²SCAN single point in our DFT code, 2 runs (79 to 108 atoms): 143 to 223 s each on 16 vCPUs (AMD EPYC)."]}